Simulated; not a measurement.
{"formula": "LiB3O5", "space_group": "Pna2_1", "property": "the band gap in LAK, TASK, mTASK or HLE17, semilocal stand-ins for a hybrid", "method": {"name": "a meta-GGA made for gaps, starting from the crystal as relaxed in r²SCAN", "program": "VASP 6.6.1", "settings": {"functional": "TASK"}, "run_in": "TASK", "in_general": "Each meta-GGA is self-consistent on the ground state's structure and magnetic order, without spin–orbit coupling. In our tests against measured gaps, mean errors for s–p semiconductors and wide-gap insulators were: TASK +0.1 and −0.5 eV, mTASK +0.4 and +0.5, LAK −0.2 and −2.4, HLE17 −0.3 and −1.7, and r²SCAN −0.6 and −2.5. All were low for oxides with empty d shells, and TASK averaged −0.7 in oxides and fluorides. VASP gives the levels, and our own scripts find the band edges. Any check in GPAW calls Libxc through a wrapper of our own for LAK and HLE17, and makes some of its PAW files afresh."}, "structure": {"cell": {"a": 8.384, "b": 7.346, "c": 5.188}, "sites": [["Li", "4a", 0.0826, 0.0684, 0], ["B", "4a", 0.0093, 0.6647, 0.1367], ["B", "4a", 0.1576, 0.7486, 0.7589], ["B", "4a", 0.1949, 0.4422, 0.9405], ["O", "4a", 0.0589, 0.7986, 0.9628], ["O", "4a", 0.0853, 0.5032, 0.141], ["O", "4a", 0.1164, 0.2941, 0.7932], ["O", "4a", 0.1601, 0.8733, 0.5635], ["O", "4a", 0.2405, 0.5901, 0.7595]], "relaxed_in": "r²SCAN", "starting_structure": "a measured one from the Crystallography Open Database"}, "values": {"band_gap_in_TASK_in_eV": 8.79, "excess_of_the_least_direct_gap_over_the_band_gap_in_TASK_in_eV": 0.22}, "notes_on_the_results": {"notes": ["Band gap in TASK, by VASP, on the structure that r²SCAN gave: 8.79 eV, indirect, from Γ to a point near k = (0, 0, 0.45). The least direct gap is 9.00 eV, at Γ. Here k is in the reciprocal axes of the conventional cell.", "Band gap in r²SCAN itself, by our DFT code in the ground state: 7.16 eV, direct, at Γ."]}, "run_times": {"this_calculation": ["VASP, TASK ground state and band-edge search (36 atoms, 45 k-points): 7.5 min on 16 vCPUs (AMD EPYC)."]}}